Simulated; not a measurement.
{"title": "Selective deposition: H₂ [hydrogen] on what MoO₂Cl₂ [dichlorodioxomolybdenum] leaves on amorphous WO₃ with 4.1 OH per nm² (a model of tungsten's native oxide)", "notation": "A star marks what is bound to the surface. ·H marks a molecule or ligand that has taken up a hydrogen. ·H₂ marks one that has taken up two. Where an atom is called the face's, it may be the fragment's.", "series": [{"series": "Selective deposition: H₂ [hydrogen] on what MoO₂Cl₂ [dichlorodioxomolybdenum] leaves on each surface", "what_changes": "the surface"}, {"series": "Selective deposition: H₂ [hydrogen] on what each precursor leaves on amorphous WO₃ with 4.1 OH per nm² (a model of tungsten's native oxide)", "what_changes": "the precursor"}, {"series": "Selective deposition: each co-reactant on what MoO₂Cl₂ [dichlorodioxomolybdenum] leaves on amorphous WO₃ with 4.1 OH per nm² (a model of tungsten's native oxide)", "what_changes": "the co-reactant"}], "method": {"slab": "The slab is a free film of fixed area, which a learned potential quenched from the melt, gave three split water molecules on top, and annealed. r²SCAN+rVV10 then relaxed it, and found no lower form in three anneals of 2 ps from 700 K. Its lower part is held, and its back is bare. It carries the product of the fastest first reaction that was found, O–H* + MoO₂Cl₂ → O–MoO₂Cl* + HCl. For this record DFT relaxed all but the 41 held atoms of the slab's 108 (MoW₂₄H₅O₇₇Cl), in a periodic cell of 13.00 by 13.00 Å at 120° (1.46 nm²) that is 27.5 Å high.", "dft": "Plane-wave PAW DFT, with a cutoff of 540 eV (around which the plane waves fade out), the Γ point alone, Gaussian smearing of 0.01 eV and a dipole correction. Each gas is one molecule in a box, at the same cutoff. Structures were converged on r²SCAN+rVV10's own forces, to 0.03 eV/Å unless a doubt says otherwise, by our optimiser, in which a learned potential only chooses the next point. Each energy is then a single point with a search for lower electronic states, magnetic ones included. The values in HSE06-D3(BJ), optB88-vdW, rev-vdW-DF2 and ωB97M-V are such single points on r²SCAN+rVV10's structures, and not those methods' own minima or saddles. ωB97M-V was run only where r²SCAN+rVV10 gives the slab a gap of over 1.2 eV in all the states concerned.", "search_for_poses": "The bound state is the lowest unreacted one that the searches for reactions met, so only places near the reacting sites were tried.", "search_for_reactions": "The sorts of reaction were chosen by rule, from the molecule's groups and the face's sites. Each was searched with the potential PET-MAD (PET-MAD-S 1.6, learned from r²SCAN without spin), with D3(BJ) added, from many docked starts at a few sites of each kind, by climbing from half-made bonds and by driving them. A second search with a learned potential proposed further paths. DFT followed the likeliest paths of the likeliest sorts, going by their tops and by how firmly their products are held. A product is its own path's, and a lower one may lie at another site. A saddle has a negative curvature in DFT, and was followed down on both sides. No barrier was searched for between the gas, the bound state and a path's own start. A lower path, or another reaction altogether, may exist.", "warnings": "The optimiser's points go through the program's interface for dynamics, which can warn of a trajectory's energy whenever the search jumps to an unrelated structure. A real change of electronic state at a given structure shows against its single point, and is then listed as a doubt.", "states": "All of these are r²SCAN+rVV10's, unless a key names another method. An atom's number is its place in the cell, and a bonded neighbour is any atom within about 1.3 times the sum of the covalent radii, which at a saddle can be a mere contact. Energies count from the surface before the step, with any arriving gas far away. An imaginary wavenumber is from DFT's curvature along a direction that the optimiser's model gave, so its size is a lower limit. Atoms' moments are Hirshfeld's. A slab's gap and edges are those of the whole thin slab at its k-points, surface states and underside included, so they aren't the material's own. Where a molecule has no bound empty level, its LUMO is a state of its box. The dipole is the whole cell's, and is positive where its positive end is on top. Lists of vibrations hold the other atoms still, and so can give a smaller imaginary one. Positions are those of the molecule and the atoms that hold it, with the vacuum along +z."}, "known_errors": ["This method's transition states missed our check against measurements: r²SCAN+rVV10 put 18 of 19, mostly of small molecules on silicon and metals, lower against the gas than experiments do, and was off by 0.38 eV on average (76% of their mean size, or 3.7 decades in a rate at 250 °C), and rev-vdW-DF2 by 0.30 eV (59%). A second check judged r²SCAN+rVV10's mean errors by pass marks that we fixed beforehand. Its measurements are mostly of small molecules, and its desorptions mostly of weakly bound ones, near 200 K. The 55 free-energy barriers to desorption from metals were 22% off, mostly too high, which passes, but is no better than guessing one value for all (rev-vdW-DF2 was 30% off, mostly too low, and misses). Without Au and Ag r²SCAN+rVV10's error is 32%, which would miss. The 31 on bare oxides and graphite were 18% off, which passes (rev-vdW-DF2 was 29% off, and misses). The 20 prefactors of desorption were 1.5 decades off, mostly too high, which only just passes, but is no better than guessing one value for all. The 16 free-energy barriers to a first reaction on metals were 26% off, mostly too low, which misses (rev-vdW-DF2 was 26% off, mostly too low, and misses). The 14 free-energy barriers to a layer's decomposition on metals were 51% off, mostly too high, which misses, and is no better than guessing one value for all (rev-vdW-DF2 was 50% off, and misses). The worst was four times too high, in a perfect layer that left its fragments no free site, and 3 more layers gave no value. The 10 chances that a precursor reacts at a collision were 4.2 decades off, too high in 8, which misses, and is no better than guessing one value for all (rev-vdW-DF2 was 4.0 decades off, too high in 8, and misses). About half of those references are our estimates from the dose that saturates a face, whereas the calculation is for its best site. The 12 chances that H₂ or CH₄ reacts at a collision with a metal were 1.6 decades off, too high in 12, which passes (rev-vdW-DF2 was 1.0 decades off, too high in 10, and passes). The 43 full layers' densities were 27% off, which misses. On metals the outcome was right for 42 of 43 molecules that react on heating, and 18 of 27 that leave whole, which misses. Another 5 of its slowest cases hadn't ended. No rate was checked for a precursor of Mo, Ru or Hf, on a native oxide, or for any precursor on a layer.", "In r²SCAN+rVV10, 39 bound states moved by 0.02 eV on average (1% of the binding), and by 0.2 eV at most. The tops of 34 fastest reactions moved by 0.11 eV (11% of the barrier): four were lower by 0.1 to 0.5 eV, and three were higher, the worst by 0.8 and 1.2 eV. Once a slower reaction's top fell by 0.5 eV, which made it the fastest. Both searches share their potentials and their rules for sites, so they can miss the same path.", "Outside the rates, energies are electronic ones, extrapolated to no smearing, with no zero-point, thermal or entropy terms and no spin–orbit coupling. They hold for this slab and coverage, and the slab's size wasn't varied for this case.", "The face is one ideal slab, without steps, defects or impurities other than any that its description names, and it carries one such molecule in each cell.", "These are calculated steps on ideal slabs, and no forecast of whether or where a film grows, even where the methods agree. A rule that we built on such steps called 22 of 50 published cases of selective deposition rightly (44%), where always saying “no selectivity” gets 25."], "doubts": ["This is one patch of 1.5 nm² of one glass, whose sites differ from each other and from other patches'. All of its W is W(VI), where a real native oxide has lower oxides and the metal beneath it, which can take or give electrons.", "The fragment is taken as given. By r²SCAN+rVV10 at 250 °C and 10 Pa it forms at 10^1.9 s⁻¹ for each site. That first reaction has doubts of its own.", "Some of these results are doubtful; see the notes after them."], "binding": {"value": {"quantity": "adsorption energy, which is negative where it binds. With its sign turned it's the barrier to desorption, if none lies in the way of adsorption", "eV": {"r²SCAN+rVV10": -0.03, "HSE06-D3(BJ)": -0.05, "optB88-vdW": -0.05, "rev-vdW-DF2": -0.03}, "agreement": "The slab's 4 methods with dispersion agree on the sign, and span 0.02 eV."}, "held_by": "no bond or hydrogen bond, going by distances", "shortest_distances_Å": {"its H to the face's O": 2.84}, "states": {"the surface alone": {"bonded_neighbours_Å": {"Mo105": "O106 1.67, O107 1.68, O99 1.96, O97 2.43, Cl108 2.32", "O107": "Mo105 1.68"}, "bader_charges_e": {"Mo105": 2.62, "O107": -0.74}, "gap_eV": {"r²SCAN+rVV10": 2.53, "HSE06-D3(BJ)": 3.44}, "band_edges_from_the_vacuum_eV": {"r²SCAN+rVV10": {"highest_filled": -8.56, "lowest_empty": -6.03}, "HSE06-D3(BJ)": {"highest_filled": -9.27, "lowest_empty": -5.83}}, "dipole_e_Å": -0.18}, "the free molecule": {"bonded_neighbours_Å": {"H109": "H110 0.74", "H110": "H109 0.74"}, "bader_charges_e": {"H109": 0.0, "H110": 0.0}, "homo_lumo_gap_eV": {"r²SCAN+rVV10": 10.91, "HSE06-D3(BJ)": 11.49}}, "the bound molecule": {"bonded_neighbours_Å": {"Mo105": "O106 1.67, O107 1.68, O99 1.96, O97 2.43, Cl108 2.32", "O107": "Mo105 1.68", "H109": "H110 0.74", "H110": "H109 0.74"}, "bader_charges_e": {"Mo105": 2.62, "O107": -0.74, "H109": 0.0, "H110": 0.0, "sum over the atoms from the gas": 0.0}, "gap_eV": {"r²SCAN+rVV10": 2.54, "HSE06-D3(BJ)": 3.45}, "dipole_e_Å": -0.17}}, "vibrations": {"method": "r²SCAN+rVV10, harmonic, with imaginary wavenumbers written as negative", "moving_atoms": "H2", "zero_point_energy_less_the_reactants_eV": 0.03, "wavenumbers_per_cm": [4413, 181, 148, 116, -49, -86]}, "positions_Å": "O97 7.15 1.81 16.23; O99 7.29 4.52 16.47; Mo105 7.73 3.37 18.00; O106 6.20 3.25 18.68; O107 8.55 4.45 18.98; Cl108 8.70 1.37 18.67; H109 5.81 5.71 20.13; H110 6.49 6.00 20.18"}, "notes_on_the_binding": ["HSE06-D3(BJ)'s values are less sure, since the program warned of the surface alone and the bound molecule (dispersion reference change)."], "reactions": [{"sort": "transfer of its hydrogen to the fragment's Cl", "equation": "MoO₂Cl* + H₂ → MoHO₂* + HCl", "reacting_bonds": {"where_the_path's_search_began": "at the grafted Mo, with the molecule's hydrogen going straight to the Cl", "bonds_to_form": ["H110–Cl108", "Mo105–H109"], "bonds_to_break": ["H109–H110"], "bonds_free_to_break_or_stay": ["Mo105–Cl108"]}, "outcome": "One saddle was found on the path. DFT relaxed another start at this site to a minimum with the by-product still adsorbed, and that gives the products on the surface. No way to it was joined. The by-product was then taken away and the rest relaxed by DFT, with no saddle for its leaving searched for.", "doubts": ["Some of these results are doubtful; see the notes after them."], "values": [{"quantity": "barrier, from the bound molecule to the highest saddle", "eV": {"r²SCAN+rVV10": 1.36, "HSE06-D3(BJ)": 1.32, "optB88-vdW": 1.38, "rev-vdW-DF2": 1.34}, "agreement": "The slab's 4 methods with dispersion span 0.06 eV, or 4% of r²SCAN+rVV10's value."}, {"quantity": "energy of the highest saddle, from the reactants apart", "eV": {"r²SCAN+rVV10": 1.33, "HSE06-D3(BJ)": 1.27, "optB88-vdW": 1.34, "rev-vdW-DF2": 1.31, "ωB97M-V": 1.49}, "agreement": "The slab's 5 methods with dispersion agree on the sign, and span 0.22 eV, or 17% of r²SCAN+rVV10's value."}, {"quantity": "reaction energy with all the products on the surface, from the reactants apart", "eV": {"r²SCAN+rVV10": 0.9, "HSE06-D3(BJ)": 0.73, "optB88-vdW": 0.89, "rev-vdW-DF2": 0.88, "ωB97M-V": 0.77}, "agreement": "The slab's 5 methods with dispersion agree on the sign, and span 0.17 eV, or 19% of r²SCAN+rVV10's value."}, {"quantity": "reaction energy with the by-product in the gas, from the reactants apart", "eV": {"r²SCAN+rVV10": 1.2, "HSE06-D3(BJ)": 1.04, "optB88-vdW": 1.2, "rev-vdW-DF2": 1.14, "ωB97M-V": 0.99}, "agreement": "The slab's 5 methods with dispersion agree on the sign, and span 0.21 eV, or 17% of r²SCAN+rVV10's value."}, {"quantity": "desorption energy of the by-product, which includes the surface's relaxation afterwards, with no barrier searched for", "eV": {"r²SCAN+rVV10": 0.3, "HSE06-D3(BJ)": 0.31, "optB88-vdW": 0.31, "rev-vdW-DF2": 0.26, "ωB97M-V": 0.22}, "agreement": "The slab's 5 methods with dispersion agree on the sign, and span 0.09 eV, or 30% of r²SCAN+rVV10's value."}], "notes": ["Where two minima follow each other on the path, the saddle between them wasn't located. They can differ in conformation or in bonding.", "HSE06-D3(BJ)'s values are less sure, since the program warned of the surface before the step, the saddle, the path's end, the adsorbed complex, the surface after the step, the products together on the surface and the product without its by-product (dispersion reference change)."], "states": [{"state": "the path's start", "is": "a minimum", "energy_eV": 0.15, "lengths_Å": {"H110–Cl108": 3.68, "Mo105–H109": 3.72, "H109–H110": 0.74, "Mo105–Cl108": 2.28}, "other_bonds_since_the_reactants": "O97–Mo105 parted"}, {"state": "intermediate 1", "is": "a minimum", "energy_eV": 0.14, "lengths_Å": {"H110–Cl108": 3.57, "Mo105–H109": 3.57, "H109–H110": 0.74, "Mo105–Cl108": 2.28}, "other_bonds_since_the_reactants": "O97–Mo105 parted"}, {"state": "the saddle", "is": "a saddle", "energy_eV": 1.33, "lengths_Å": {"H110–Cl108": 1.52, "Mo105–H109": 1.84, "H109–H110": 1.05, "Mo105–Cl108": 2.76}, "angles_deg": {"H109–H110–Cl108": 158, "Mo105–Cl108–H110": 49, "H110–H109–Mo105": 89, "Cl108–Mo105–H109": 63}, "imaginary_wavenumber_per_cm": 394, "bonded_neighbours_Å": {"Mo105": "O106 1.68, O107 1.69, O99 1.96, O56 2.31, H109 1.84, H110 2.10, Cl108 2.76", "Cl108": "H110 1.52, Mo105 2.76", "H109": "Mo105 1.84", "H110": "Cl108 1.52, Mo105 2.10"}, "bader_charges_e": {"Mo105": 2.58, "Cl108": -0.48, "H109": -0.3, "H110": 0.3}, "gap_eV": {"r²SCAN+rVV10": 2.69, "HSE06-D3(BJ)": 3.52}, "dipole_e_Å": 0.11, "other_bonds_since_the_reactants": "O97–Mo105 parted"}, {"state": "the path's end", "is": "a minimum", "energy_eV": 1.06, "lengths_Å": {"H110–Cl108": 1.28, "Mo105–H109": 1.72, "H109–H110": 2.71, "Mo105–Cl108": 3.02}, "bonded_neighbours_Å": {"Mo105": "O106 1.68, O107 1.69, O99 2.00, O56 2.27, H109 1.72", "Cl108": "H110 1.28", "H109": "Mo105 1.72", "H110": "Cl108 1.28"}, "bader_charges_e": {"Mo105": 2.5, "Cl108": -0.27, "H109": -0.31, "H110": 0.31}, "gap_eV": {"r²SCAN+rVV10": 2.56, "HSE06-D3(BJ)": 3.47}, "dipole_e_Å": 0.41, "other_bonds_since_the_reactants": "O97–Mo105 parted"}, {"state": "the leaving gas", "is": "a molecule of HCl", "lengths_Å": {"H110–Cl108": 1.28}, "bonded_neighbours_Å": {"Cl108": "H110 1.28", "H110": "Cl108 1.28"}, "bader_charges_e": {"Cl108": -0.29, "H110": 0.29}, "homo_lumo_gap_eV": {"r²SCAN+rVV10": 7.77, "HSE06-D3(BJ)": 8.29}}, {"state": "the products together on the surface", "bonded_neighbours_Å": {"Mo105": "O107 1.68, O106 1.68, O99 1.97, O56 2.40, O97 2.51, H109 1.74", "Cl108": "H110 1.31", "H109": "Mo105 1.74", "H110": "Cl108 1.31"}, "bader_charges_e": {"Mo105": 2.53, "Cl108": -0.33, "H109": -0.35, "H110": 0.33}, "gap_eV": {"r²SCAN+rVV10": 2.41, "HSE06-D3(BJ)": 3.41}, "dipole_e_Å": -0.17}, {"state": "the product without its by-product", "bonded_neighbours_Å": {"Mo105": "O106 1.68, O107 1.68, O99 1.99, O97 2.43, O56 2.50, H109 1.73", "H109": "Mo105 1.73"}, "bader_charges_e": {"Mo105": 2.51, "H109": -0.33}, "gap_eV": {"r²SCAN+rVV10": 2.27, "HSE06-D3(BJ)": 3.27}, "dipole_e_Å": -0.23}], "vibrations_at_its_top": {"method": "r²SCAN+rVV10, harmonic, with imaginary wavenumbers written as negative", "moving_atoms": "H2ClMoO", "zero_point_energy_less_the_reactants_eV": 0.08, "wavenumbers_per_cm": [1694, 1406, 1152, 990, 978, 562, 483, 424, 272, 254, 172, 114, 92, 63, -347]}, "positions_Å": {"the saddle": "O56 10.05 3.67 16.58; O99 7.44 4.76 16.53; Mo105 8.86 5.23 17.79; O106 8.05 6.00 19.04; O107 9.83 6.42 17.08; Cl108 8.38 2.78 18.99; H109 10.13 4.61 18.96; H110 9.52 3.77 19.16", "the product without its by-product": "O56 9.92 3.43 16.57; O97 7.21 1.78 16.22; O99 7.29 4.54 16.51; Mo105 7.86 3.34 17.98; O106 6.46 2.92 18.80; O107 8.76 4.27 19.05; H109 8.73 1.86 18.19"}, "notes_on_the_results": {"doubts": ["Another proposed path, which might be lower, came to nothing in DFT. It reacted in another way first."]}}, {"sort": "addition of its H–H to the fragment's oxygen", "equation": "MoO₂Cl* + H₂ → (MoO₂Cl·H₂)*, with its H–H bond parted", "reacting_bonds": {"where_the_path's_search_began": "with its H going to an oxo ligand, and the H to an O atom bonded to one Mo", "bonds_to_form": ["H109–O106", "H110–O107"], "bonds_to_break": ["H109–H110"]}, "outcome": "One saddle was found on the path.", "doubts": ["Some of these results are doubtful; see the notes after them."], "values": [{"quantity": "barrier, from the bound molecule to the highest saddle", "eV": {"r²SCAN+rVV10": 1.74, "HSE06-D3(BJ)": 1.74, "optB88-vdW": 1.77, "rev-vdW-DF2": 1.68}, "agreement": "The slab's 4 methods with dispersion span 0.09 eV, or 5% of r²SCAN+rVV10's value."}, {"quantity": "energy of the highest saddle, from the reactants apart", "eV": {"r²SCAN+rVV10": 1.71, "HSE06-D3(BJ)": 1.69, "optB88-vdW": 1.73, "rev-vdW-DF2": 1.65}, "agreement": "The slab's 4 methods with dispersion agree on the sign, and span 0.08 eV, or 5% of r²SCAN+rVV10's value."}, {"quantity": "reaction energy with all the products on the surface, from the reactants apart", "eV": {"r²SCAN+rVV10": -0.26, "HSE06-D3(BJ)": -0.53, "optB88-vdW": 0.08, "rev-vdW-DF2": 0.06}, "agreement": "The slab's 4 methods with dispersion disagree on the sign, and span 0.61 eV, or 235% of r²SCAN+rVV10's value."}], "notes": ["HSE06-D3(BJ)'s values are less sure, since the program warned of the surface before the step, the path's start, the saddle and the path's end (dispersion reference change)."], "states": [{"state": "the saddle", "is": "a saddle", "energy_eV": 1.71, "lengths_Å": {"H109–O106": 1.29, "H110–O107": 1.27, "H109–H110": 1.05}, "angles_deg": {"H110–H109–O106": 122, "H109–H110–O107": 123}, "imaginary_wavenumber_per_cm": 1689, "bonded_neighbours_Å": {"O106": "Mo105 1.75", "O107": "Mo105 1.76", "H109": "none", "H110": "none"}, "bader_charges_e": {"O106": -0.78, "O107": -0.79, "H109": 0.18, "H110": 0.19, "sum over the atoms from the gas": 0.37}, "gap_eV": {"r²SCAN+rVV10": 0.31, "HSE06-D3(BJ)": 0.94}, "dipole_e_Å": -0.06}, {"state": "the path's end", "is": "a minimum", "energy_eV": -0.26, "lengths_Å": {"H109–O106": 0.96, "H110–O107": 0.97, "H109–H110": 3.07}, "bonded_neighbours_Å": {"O106": "H109 0.96, Mo105 1.92", "O107": "H110 0.97, Mo105 1.86", "H109": "O106 0.96", "H110": "O107 0.97"}, "bader_charges_e": {"O106": -1.09, "O107": -1.04, "H109": 0.58, "H110": 0.6, "sum over the atoms from the gas": 1.18}, "moments_muB": {"cell": 2.0, "Mo105": 1.26, "W45": 0.14, "O106": 0.11}, "gap_eV": {"r²SCAN+rVV10": 0.08, "HSE06-D3(BJ)": 0.31}, "dipole_e_Å": 0.43}], "notes_on_the_results": {"doubts": ["A lower electronic state turned up at the path's end, and was relaxed there. The path itself was followed in a higher one.", "The total spin changes between the saddle and the path's end. The crossing between the spin states wasn't calculated, and may lie higher or slow the step."]}}, {"sort": "transfer of its hydrogen to the fragment's O", "equation": "MoO₂Cl* + H₂ → MoHOCl(OH)*", "reacting_bonds": {"where_the_path's_search_began": "at the grafted Mo, with the molecule's hydrogen going straight to the O", "bonds_to_form": ["H110–O106", "Mo105–H109"], "bonds_to_break": ["H109–H110"]}, "outcome": "One saddle was found on the path.", "values": [{"quantity": "barrier, from the bound molecule to the highest saddle", "eV": {"r²SCAN+rVV10": 1.78, "HSE06-D3(BJ)": 1.8, "optB88-vdW": 1.86, "rev-vdW-DF2": 1.78}, "agreement": "The slab's 4 methods with dispersion span 0.08 eV, or 4% of r²SCAN+rVV10's value."}, {"quantity": "energy of the highest saddle, from the reactants apart", "eV": {"r²SCAN+rVV10": 1.75, "HSE06-D3(BJ)": 1.75, "optB88-vdW": 1.81, "rev-vdW-DF2": 1.74, "ωB97M-V": 1.87}, "agreement": "The slab's 5 methods with dispersion agree on the sign, and span 0.13 eV, or 7% of r²SCAN+rVV10's value."}, {"quantity": "reaction energy with all the products on the surface, from the reactants apart", "eV": {"r²SCAN+rVV10": 0.58, "HSE06-D3(BJ)": 0.41, "optB88-vdW": 0.66, "rev-vdW-DF2": 0.63, "ωB97M-V": 0.45}, "agreement": "The slab's 5 methods with dispersion agree on the sign, and span 0.25 eV, or 43% of r²SCAN+rVV10's value."}], "notes": ["HSE06-D3(BJ)'s values are less sure, since the program warned of the surface before the step, the path's start, the saddle and the path's end (dispersion reference change)."], "states": [{"state": "the saddle", "is": "a saddle", "energy_eV": 1.75, "lengths_Å": {"H110–O106": 1.24, "Mo105–H109": 1.86, "H109–H110": 1.07}, "angles_deg": {"H109–H110–O106": 139, "H110–H109–Mo105": 74}, "imaginary_wavenumber_per_cm": 1516, "bonded_neighbours_Å": {"Mo105": "O107 1.67, O106 1.79, O99 1.91, O97 2.41, H109 1.86, H110 1.88, Cl108 2.41", "O106": "H110 1.24, Mo105 1.79", "H109": "Mo105 1.86", "H110": "O106 1.24, Mo105 1.88"}, "bader_charges_e": {"Mo105": 2.59, "O106": -0.87, "H109": -0.28, "H110": 0.4, "sum over the atoms from the gas": 0.12}, "gap_eV": {"r²SCAN+rVV10": 2.54, "HSE06-D3(BJ)": 3.37}, "dipole_e_Å": 0.15}, {"state": "the path's end", "is": "a minimum", "energy_eV": 0.58, "lengths_Å": {"H110–O106": 0.97, "Mo105–H109": 1.68, "H109–H110": 2.55}, "bonded_neighbours_Å": {"Mo105": "O107 1.66, O106 1.86, O99 1.97, O97 2.43, H109 1.68, Cl108 2.40", "O106": "H110 0.97, Mo105 1.86", "H109": "Mo105 1.68", "H110": "O106 0.97"}, "bader_charges_e": {"Mo105": 2.51, "O106": -1.03, "H109": -0.21, "H110": 0.62, "sum over the atoms from the gas": 0.41}, "gap_eV": {"r²SCAN+rVV10": 2.25, "HSE06-D3(BJ)": 3.11}, "dipole_e_Å": 0.07}]}], "rates": {"about": "Rates are by transition-state theory, from each named method's energies on r²SCAN+rVV10's structures, with a value for each temperature. The spread is the range of the methods' logarithms. rev-vdW-DF2 and optB88-vdW are close kin, so their agreement shows little. Gases are ideal, with their translation, rigid rotation, symmetry number and spin. Calculated vibrations are r²SCAN+rVV10's harmonic ones, of the whole molecule and of the surface's light atoms that it engages. A small imaginary one counts as real, and any under 50 cm⁻¹ is raised to that. Estimated vibrations come from a rule of ours, which turns a gas's rigid motions into soft vibrations and is fitted to calculated ones, so their prefactors are only typical ones. On 919 calculated states, most of them outside that fit, it misses the free energy's thermal part by 12% on average (about 13-fold in a rate at 280 °C), and by far more with bulky ligands, so it's shifted to match a like calculated state where there is one. Where H₂ meets a precursor's fragment, the estimate for a top or an added product is instead the median of the like calculated ones, which misses those by 7% on average. Every site is taken to cover 0.2 nm², to match the calculated one, to ignore its neighbours and to trap each molecule that strikes it while it's empty. Desorption follows from that by detailed balance. “At once” marks a constant over kT/h, about 10¹³ s⁻¹, where this theory fails and no spread is given. A reaction's rate is how fast an unreacted site is converted for good, if that were its only reaction. A product can fall back until its by-product leaves, or until a further step uses it up, which is assumed to take a second. Only the time that a site spends unreacted is counted, so a rate can exceed that step's. The rate includes the wait for a molecule, so it can't exceed the collisions, and methods that all reach that limit may still differ on the barrier. Tunnelling, other conformers and a weakly bound molecule's free gliding are left out, so the spread isn't the whole error. These are single steps on an ideal face, and not rates of growth.", "celsius": [150, 250, 350, 450], "gas_pressure_Pa": 10, "log10_collisions_with_a_site_per_second": [5.3, 5.2, 5.2, 5.1], "the_whole_molecule": {"vibrations": "calculated", "entropy_of_adsorption_J_per_mol_K_at_250_C_and_1_bar": -54, "desorption": {"log10_prefactor_per_second_at_250_C": 11.8, "log10_rate_constant_per_second": {"r²SCAN+rVV10": [12.5, 12.4, 12.3, 12.2], "rev-vdW-DF2": [12.5, 12.4, 12.3, 12.2], "optB88-vdW": [12.3, 12.2, 12.2, 12.1], "HSE06-D3(BJ)": [12.3, 12.2, 12.1, 12.0], "spread": [0.2, 0.2, 0.2, 0.2]}}, "log10_share_of_sites_taken_if_it_did_not_react": {"r²SCAN+rVV10": [-7.2, -7.2, -7.1, -7.0], "rev-vdW-DF2": [-7.2, -7.1, -7.1, -7.0], "optB88-vdW": [-7.1, -7.0, -7.0, -6.9], "HSE06-D3(BJ)": [-7.0, -7.0, -6.9, -6.9], "spread": [0.2, 0.2, 0.2, 0.1]}}, "reactions": [{"equation": "MoO₂Cl* + H₂ → MoHO₂* + HCl", "vibrations": "calculated", "over_its_transition_state_from_the_bound_molecule": {"log10_prefactor_per_second_at_250_C": 9.4, "arrhenius_activation_energy_eV_at_250_C": {"r²SCAN+rVV10": 1.3, "rev-vdW-DF2": 1.28, "optB88-vdW": 1.32, "HSE06-D3(BJ)": 1.26}, "log10_rate_constant_per_second": {"r²SCAN+rVV10": [-6.2, -3.2, -1.2, 0.3], "rev-vdW-DF2": [-5.9, -3.0, -1.0, 0.4], "optB88-vdW": [-6.4, -3.4, -1.3, 0.1], "HSE06-D3(BJ)": [-5.7, -2.8, -0.9, 0.5], "spread": [0.7, 0.6, 0.4, 0.4]}}, "log10_reverse_rate_constant_per_second": {"r²SCAN+rVV10": [7.1, 8.0, 8.6, 9.0], "rev-vdW-DF2": [7.1, 8.0, 8.6, 9.0], "optB88-vdW": [6.9, 7.8, 8.5, 8.9], "HSE06-D3(BJ)": [5.8, 6.9, 7.7, 8.3], "ωB97M-V": [3.7, 5.2, 6.3, 7.0], "spread": [3.4, 2.8, 2.3, 2.0]}, "desorption_of_its_by_product": {"log10_prefactor_per_second_at_250_C": 14.5, "arrhenius_activation_energy_eV_at_250_C": {"r²SCAN+rVV10": 0.23, "rev-vdW-DF2": 0.19, "optB88-vdW": 0.24, "HSE06-D3(BJ)": 0.24}, "log10_rate_constant_per_second": {"r²SCAN+rVV10": [11.8, 12.3, 12.7, 12.9], "rev-vdW-DF2": [12.3, 12.8, 13.0, "at once"], "optB88-vdW": [11.7, 12.3, 12.6, 12.9], "HSE06-D3(BJ)": [11.7, 12.3, 12.6, 12.8], "ωB97M-V": [12.8, "at once", "at once", "at once"], "spread": [1.1, null, null, null]}}, "log10_chance_that_a_colliding_molecule_reacts_before_it_leaves": {"r²SCAN+rVV10": [-18.6, -15.5, -13.4, -11.9], "rev-vdW-DF2": [-18.4, -15.3, -13.3, -11.7], "optB88-vdW": [-18.7, -15.6, -13.5, -11.9], "HSE06-D3(BJ)": [-18.0, -15.0, -13.0, -11.5], "spread": [0.7, 0.6, 0.5, 0.4]}, "log10_rate_per_site_per_second_if_it_were_the_only_reaction": {"r²SCAN+rVV10": [-13.4, -10.3, -8.3, -6.8], "rev-vdW-DF2": [-13.1, -10.1, -8.1, -6.6], "optB88-vdW": [-13.5, -10.4, -8.3, -6.8], "HSE06-D3(BJ)": [-12.7, -9.8, -7.8, -6.4], "spread": [0.8, 0.6, 0.5, 0.4]}}, {"equation": "MoO₂Cl* + H₂ → (MoO₂Cl·H₂)*, with its H–H bond parted", "vibrations": "calculated and estimated", "over_its_transition_state_from_the_bound_molecule": {"log10_prefactor_per_second_at_250_C": 9.3, "log10_rate_constant_per_second": {"r²SCAN+rVV10": [-11.1, -7.2, -4.5, -2.6], "rev-vdW-DF2": [-10.4, -6.6, -4.1, -2.2], "optB88-vdW": [-11.4, -7.5, -4.8, -2.8], "HSE06-D3(BJ)": [-11.0, -7.1, -4.5, -2.6], "spread": [1.0, 0.9, 0.7, 0.6]}}, "log10_rate_per_site_per_second_if_it_were_the_only_reaction": {"r²SCAN+rVV10": [-18.3, -14.3, -11.6, -10.0], "rev-vdW-DF2": [-17.6, -13.8, -12.3, -12.0], "optB88-vdW": [-18.5, -14.5, -12.5, -12.2], "HSE06-D3(BJ)": [-18.0, -14.1, -11.4, -9.5], "spread": [0.9, 0.7, 1.1, 2.7]}}, {"equation": "MoO₂Cl* + H₂ → MoHOCl(OH)*", "note": "By r²SCAN+rVV10 at 150 °C its product mostly falls back, so its rate rests on the assumed further step, and would be higher if that is quicker.", "vibrations": "calculated and estimated", "over_its_transition_state_from_the_bound_molecule": {"log10_prefactor_per_second_at_250_C": 9.3, "log10_rate_constant_per_second": {"r²SCAN+rVV10": [-11.5, -7.5, -4.8, -2.9], "rev-vdW-DF2": [-11.5, -7.5, -4.8, -2.9], "optB88-vdW": [-12.5, -8.3, -5.5, -3.4], "HSE06-D3(BJ)": [-11.8, -7.7, -5.0, -3.0], "spread": [1.0, 0.8, 0.7, 0.5]}}, "log10_rate_per_site_per_second_if_it_were_the_only_reaction": {"r²SCAN+rVV10": [-19.4, -17.6, -16.5, -15.7], "rev-vdW-DF2": [-19.9, -18.1, -16.9, -16.0], "optB88-vdW": [-20.3, -18.3, -17.1, -16.2], "HSE06-D3(BJ)": [-18.8, -16.0, -15.1, -14.5], "spread": [1.5, 2.3, 2.0, 1.7]}}]}, "notes_on_the_results": {"doubts": ["D3's coefficients for W switch near these structures, by a step of about 0.12 eV for each such atom, so HSE06-D3(BJ)'s values are less sure."]}, "run_times": ["r²SCAN+rVV10 relaxation, with the learned potential PET-MAD choosing the steps, 16 runs (108 to 110 atoms): 54 to 581 s each on 16 vCPUs (AMD EPYC, Intel Xeon).", "r²SCAN+rVV10 single point, with a search for lower electronic states, 26 runs (108 to 110 atoms): 95 to 674 s each on 16 vCPUs (AMD EPYC, Intel Xeon).", "r²SCAN+rVV10 relaxation of a molecule in the DFT code, with the learned potential PET-MAD choosing the steps, 2 runs (2 atoms): 13 to 24 s each on 8 vCPUs (AMD EPYC, Intel Xeon).", "r²SCAN+rVV10 single point of a molecule in the DFT code, with a search for lower electronic states, 2 runs (2 atoms): 18 to 30 s each on 8 vCPUs (AMD EPYC, Intel Xeon).", "search for the step's paths with the learned potential PET-MAD and D3(BJ), 3 runs (110 atoms): 923 to 2,601 s each on 16 vCPUs (AMD EPYC, Intel Xeon).", "first guesses at the step's saddles with the learned potential PET-MAD and D3(BJ), 3 runs (110 atoms): 256 to 407 s each on 16 vCPUs (AMD EPYC, Intel Xeon).", "searches for saddles and their ends with a learned potential, and not DFT, 9 runs (110 atoms): 5 to 121 s each on one shared H100.", "turning groups about their bonds, with no energies, 3 runs: 2 to 3 s each on 4 vCPUs (Intel Xeon).", "checks of the proposed structures with the learned potential PET-MAD and D3(BJ), 3 runs (110 atoms): 160 to 213 s each on 8 vCPUs (Intel Xeon).", "r²SCAN+rVV10 search for saddles and their ends in the DFT code, with the learned potential PET-MAD choosing the steps, 3 runs (110 atoms): 465 to 2,444 s each on 32 vCPUs (AMD EPYC).", "anneals by molecular dynamics, and relaxations with a learned potential, and not DFT, 3 runs (108 to 110 atoms): 40 to 54 s each on one shared H100.", "rev-vdW-DF2 single point, with a search for lower electronic states, 4 runs (108 to 110 atoms): 75 to 95 s each on 16 vCPUs (AMD EPYC, Intel Xeon).", "optB88-vdW single point, with a search for lower electronic states, 4 runs (108 to 110 atoms): 59 to 172 s each on 16 vCPUs (AMD EPYC, Intel Xeon).", "HSE06-D3(BJ) single point, with a search for lower electronic states, 2 runs (108 atoms): 21 to 28 s each on one H100.", "ωB97M-V single point, with a search for lower electronic states, 2 runs (108 atoms): 51 to 66 s each on one H100.", "rev-vdW-DF2 single point of a molecule in the DFT code, with a search for lower electronic states, 2 runs (2 atoms): 10 to 13 s each on 8 vCPUs (AMD EPYC).", "optB88-vdW single point of a molecule in the DFT code, with a search for lower electronic states, 2 runs (2 atoms): 10 to 12 s each on 8 vCPUs (AMD EPYC).", "HSE06-D3(BJ) single point of a molecule in the DFT code, with a search for lower electronic states, 2 runs (2 atoms): 9 to 14 s each on 8 vCPUs (AMD EPYC).", "ωB97M-V single point of a molecule in the DFT code, with a search for lower electronic states, 2 runs (2 atoms): 25 to 32 s each on 8 vCPUs (AMD EPYC).", "rev-vdW-DF2 single points on 4 structures in the DFT code, with a search for lower electronic states (110 atoms): 671 s on 16 vCPUs (Intel Xeon).", "optB88-vdW single points on 4 structures in the DFT code, with a search for lower electronic states (110 atoms): 177 s on 16 vCPUs (AMD EPYC).", "HSE06-D3(BJ) single points on 4 structures in the DFT code, with a search for lower electronic states (110 atoms): 92 s on one H100.", "ωB97M-V single points on 4 structures in the DFT code, with a search for lower electronic states (110 atoms): 242 s on one H100.", "rev-vdW-DF2 single points on 3 structures in the DFT code, with a search for lower electronic states, 2 runs (110 atoms): 135 to 193 s each on 16 vCPUs (AMD EPYC).", "optB88-vdW single points on 3 structures in the DFT code, with a search for lower electronic states, 2 runs (110 atoms): 184 to 212 s each on 16 vCPUs (AMD EPYC).", "HSE06-D3(BJ) single points on 3 structures in the DFT code, with a search for lower electronic states, 2 runs (110 atoms): 62 to 64 s each on one H100.", "ωB97M-V single points on 3 structures in the DFT code, with a search for lower electronic states (110 atoms): 180 s on one H100.", "r²SCAN+rVV10 force constants by finite differences in the DFT code, 8 runs (108 to 110 atoms): 146 to 413 s each on 16 vCPUs (AMD EPYC, Intel Xeon).", "r²SCAN+rVV10 force constants by finite differences in the DFT code, 2 runs (2 atoms): 25 to 38 s each on 8 vCPUs (AMD EPYC).", "HSE06-D3(BJ) single point, with a search for lower electronic states, 2 runs (108 to 110 atoms): 460 to 1,098 s each on 16 vCPUs (AMD EPYC, Intel Xeon).", "ωB97M-V single point, with a search for lower electronic states, 2 runs (108 to 110 atoms): 1,815 to 4,267 s each on 16 vCPUs (AMD EPYC, Intel Xeon)."]}